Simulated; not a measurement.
{"formula": "BaCaMgAsP", "space_group": "Cmc2_1", "property": "point defect", "of": {"defect": "Li on Mg's site"}, "method": {"name": "HSE06 supercell at one k-point, with the atoms held where r²SCAN+rVV10 left them after a search in PBEsol, and corrected for its size", "program": "VASP 6.6.1, with our DFT code for the band gap and the permittivities, and pydefect 0.10.1 for the correction"}, "notes": ["Charges from +1 to −1 were calculated, in a supercell of 50 atoms whose images lie 11.3 Å apart. There, at one mean-value k-point, away from Γ, VASP relaxed ten defect structures with PBEsol, and then, with r²SCAN+rVV10, the best at each charge that the defect held. A relaxation stops, often at its first step in the second functional, once it is predicted to gain under 4 meV more in the first or 8 meV in the second, and that gain is counted. One that runs out of steps may have up to 50 meV left. The size correction (after Kumagai and Oba) uses a static permittivity of 14.7 to 17.4 by axis.", "Only the nearest neighbours are listed, so longer bonds may be left out.", "A shallow level's depth isn't the hybrid's own, since the model takes its mass and permittivity from the study in r²SCAN."], "caution": "Some of these results are doubtful; see the notes after them.", "structure": {"cell": {"a": 4.394, "b": 17.381, "c": 7.118}, "sites": [["Ba", "4a", 0, 0.2018, 0], ["Ca", "4a", 0, 0.0287, 0.309], ["Mg", "4a", 0, 0.4066, 0.1412], ["As", "4a", 0, 0.4443, 0.5171], ["P", "4a", 0, 0.1613, 0.5511]], "relaxed_in": "r²SCAN+rVV10", "starting_structure": "a calculated one from the Open Quantum Materials Database"}, "values": {"host_band_gap_eV": 1.31, "stable_charges": [0, -1], "transition_levels": [{"charges": "0/-1", "above_valence_band_eV": 0.02, "below_conduction_band_eV": 1.29, "kind": "shallow acceptor"}]}, "ground_state": {"method": "r²SCAN+rVV10", "program": "our DFT code", "energy_above_hull_meV_per_atom": 4, "magnetic_order": "none"}, "notes_on_the_results": {"notes": ["VASP then ran HSE06 on two of the defect's structures and on the perfect cell, with the atoms held. Those are the states that were stable in r²SCAN or might become so, and the hybrid hasn't tested any other charge. The valence-band top is the perfect cell's highest level, moved by r²SCAN's step from its k-point to the true top, and the gap of 1.3 eV is HSE06's by our DFT code.", "As the Fermi level rises through the gap, the defect's charge goes from 0 to −1. (0/−1) is shallow: no deeper state of its hole was found, and a hydrogen-like model with a calculated band mass of 0.44 free-electron masses binds it by roughly 0.023 eV. No positive state was found to be stable in the gap.", "Counting from the valence-band top, the study from r²SCAN+rVV10's energies, in the same gap, has (0/−1) shallow, about 0.023 eV from the valence-band top by a hydrogen-like model.", "At a charge of −1, it has 2 P at 2.61 Å and 2 As at 2.80 Å, where Mg had 2 P at 2.57 Å and 2 As at 2.75 Å.", "In HSE06 some of the charge is in a band at a charge of 0, so that state is left out.", "These further numbers aren't settled. A state at a charge of 0 isn't counted, since some of the charge is in a band. If it is counted, then by HSE06's own states, at 0 and −1, (0/−1) lies 0.13 eV above the valence-band top. The energy of so spread a hole depends on the cell. At its one k-point, the perfect crystal's highest filled level lies 0.13 eV below the valence-band top, and the hole gains up to 0.10 eV by exchange with itself.", "The remaining notes are on the crystal's structure and ground state.", "At its size, the gap in r²SCAN+rVV10 is typically 20 to 40% too narrow, by our tests, and can be under half the real one."], "on_the_method": {"known_error": "Only two deep acceptors' levels were checked, which were 0.06 and 0.13 eV deeper than measured."}}, "run_times": {"this_property": ["Our DFT code, r²SCAN single point, 2 runs (10 atoms): 15 s (40 k-points) and 27 s (162 k-points) on 4 vCPUs (AMD EPYC).", "Our DFT code, r²SCAN single point with band energies, 2 runs (10 atoms, 40 k-points): 12 s (bands at 8 k-points) and 29 s (bands at 63 k-points) on 4 vCPUs (AMD EPYC).", "Our DFT code, HSE06 single point with band energies (10 atoms, 48 k-points, bands at 2 k-points): 2.2 min on 16 vCPUs (Intel Xeon).", "Our DFT code, r²SCAN single point with band energies (10 atoms, 80 k-points, bands at 4 k-points): 15 s on 4 vCPUs (Intel Xeon).", "Our DFT code, r²SCAN DFPT Γ-point phonons, permittivity and Born charges with their ground state (10 atoms, 120 k-points, further k-points of its own for the field's response): 2.9 min on 16 vCPUs (Intel Xeon).", "pydefect, finite-size charge corrections, 10 runs: 1 to 3 s each on 4 vCPUs, summing to 21 s.", "Its runs, timed or not, include those on the perfect crystal, and the semilocal search for the defect's structures."]}}